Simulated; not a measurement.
{"formula": "W2Se3S", "space_group": "P-6m2", "property": "Seebeck coefficient against doping and temperature", "of": {"carriers": "holes"}, "method": {"name": "Boltzmann equation at a constant relaxation time, on r²SCAN's bands with spin–orbit coupling and without rVV10", "program": "The DFT code and BoltzTraP2 26.3.1", "known_error": "In our tests on 18 doped crystals with gaps under 1 eV in r²SCAN, it missed 76 measured coefficients by 24 μV/K in the median, and nine in ten by under 100. Our checks add no k-points between the lines that a note describes, so a value can occasionally be off by several times what they show, above all where many bands cross near an edge, as in a supercell."}, "notes": ["The undoped values hang on the gap, and the coefficient above all on the assumption that electrons and holes have the same relaxation time. At 300 K they hold only for a perfect crystal, since a real one's defects can outnumber so few carriers.", "Each mass is that of one parabolic band with as many holes and the same conductivity or Seebeck coefficient. Those are of the holes alone, and count the undoped crystal's own among them.", "The values without an axis are for grains of all orientations side by side.", "While one sign of carrier conducts, the coefficient depends on how the relaxation time changes with energy, and not on its length. The second set of values has scattering in proportion to the density of states, which in doped crystals missed measurements by more, nearly always falling short, and sometimes had the wrong sign.", "The highest power factor is sought among the dopings of 10¹⁷ to 10²¹ per cm³ that give the coefficient the carriers' own sign, and leave the Fermi level within 0.5 eV of the gap.", "Doping only moves the Fermi level in the static crystal's bands, which is crude at 10²¹ per cm³. Phonon drag and polarons are left out, and whether the crystal can be so doped or so heated isn't calculated."], "caution": "Some of these results are doubtful; see the notes after them.", "structure": {"cell": {"a": 3.265, "c": 25.983}, "sites": [["W", "1a", 0, 0, 0], ["W", "1b", 0, 0, 0.5], ["W", "2h", "1/3", "2/3", 0.2543], ["Se", "2g", 0, 0, 0.1897], ["Se", "2g", 0, 0, 0.3188], ["Se", "2h", "1/3", "2/3", 0.0646], ["S", "2h", "1/3", "2/3", 0.441]], "relaxed_in": "r²SCAN+rVV10", "starting_structure": "a calculated one from the Alexandria database"}, "values": {"net_doping_per_cm3": [1e+18, 1e+19, 1e+20, 1e+21], "seebeck_coefficient_microvolt_per_K": {"300 K": [538, 341, 156, 30], "600 K": [417, 417, 225, 64], "900 K": [-17, 306, 267, 97]}, "seebeck_coefficient_with_scattering_by_density_of_states_microvolt_per_K": {"300 K": [470, 279, 124, 13], "600 K": [104, 368, 189, 32], "900 K": [-270, 36, 221, 52]}, "seebeck_coefficient_by_axis_microvolt_per_K": {"a": {"300 K": [545, 348, 158, 31], "600 K": [404, 417, 225, 63], "900 K": [-36, 295, 265, 95]}, "c": {"300 K": [469, 275, 131, null], "600 K": [601, 414, 235, null], "900 K": [543, 468, 286, null]}}, "conductivity_over_relaxation_time_1e18_per_ohm_m_s": {"300 K": [0.037, 0.37, 3.6, 29], "600 K": [0.045, 0.35, 3.4, 28], "900 K": [0.3, 0.42, 3.1, 26]}, "conductivity_over_relaxation_time_by_axis_1e18_per_ohm_m_s": {"a": {"300 K": [0.049, 0.5, 5.1, 40], "600 K": [0.063, 0.48, 4.7, 38], "900 K": [0.44, 0.59, 4.4, 36]}, "c": {"300 K": [0.011, 0.11, 0.68, null], "600 K": [0.0087, 0.077, 0.72, null], "900 K": [0.031, 0.082, 0.72, null]}}, "undoped_seebeck_coefficient_microvolt_per_K": {"300 K": -232, "600 K": -110, "900 K": -70}, "undoped_seebeck_coefficient_with_scattering_by_density_of_states_microvolt_per_K": {"300 K": -635, "600 K": -395, "900 K": -291}, "undoped_seebeck_coefficient_by_axis_microvolt_per_K": {"a": {"300 K": -285, "600 K": -134, "900 K": -88}, "c": {"300 K": 1096, "600 K": 698, "900 K": 552}}, "undoped_conductivity_over_relaxation_time_1e18_per_ohm_m_s": {"300 K": 6.7e-05, "600 K": 0.033, "900 K": 0.31}, "undoped_conductivity_over_relaxation_time_by_axis_1e18_per_ohm_m_s": {"a": {"300 K": 9.6e-05, "600 K": 0.048, "900 K": 0.45}, "c": {"300 K": 7.7e-06, "600 K": 0.0028, "900 K": 0.027}}, "undoped_carriers_of_each_sign_per_cm3": {"300 K": 680000000000000.0, "600 K": 3.6e+17, "900 K": 3.6e+18}, "fermi_level_below_the_valence_band_top_eV": {"300 K": [-0.09, -0.03, 0.05, 0.26], "600 K": [-0.23, -0.12, 0.01, 0.25], "900 K": [-0.3, -0.22, -0.04, 0.24]}, "conductivity_mass_in_electron_masses": {"300 K": [0.77, 0.77, 0.78, 0.98], "600 K": [0.82, 0.82, 0.83, 1.0], "900 K": [0.88, 0.88, 0.9, 1.1]}, "seebeck_mass_in_electron_masses": {"300 K": [1.4, 1.4, 1.4, 1.0], "600 K": [1.3, 1.3, 1.3, 1.1], "900 K": [1.2, 1.2, 1.2, 1.2]}, "highest_power_factor_over_relaxation_time_1e10_W_per_m_K2_s": {"300 K": 8.8, "600 K": 19, "900 K": 29}, "doping_at_that_power_factor_per_cm3": {"300 K": 1e+20, "600 K": 2e+20, "900 K": 4e+20}, "seebeck_coefficient_at_that_power_factor_microvolt_per_K": {"300 K": 151, "600 K": 161, "900 K": 164}, "gap_of_these_bands_eV": 0.54}, "ground_state": {"method": "r²SCAN+rVV10", "program": "dft", "energy_above_hull_meV_per_atom": 10, "magnetic_order": "none"}, "notes_on_the_results": {"notes": ["The undoped crystal's own electrons and holes change the coefficient by 10 μV/K or more up to 10¹⁸ per cm³ at 600 K and up to 10¹⁹ at 900 K, and the second set's often at heavier doping and lower temperature too. Those values, of which some even have their sign reversed, hang on the gap, and on giving electrons and holes the same relaxation time. r²SCAN usually makes a gap too narrow. HSE06 gives these bands a gap of 0.77 eV.", "The bands have a gap of 0.54 eV, against a gap of 0.61 eV without spin–orbit coupling.", "The sums count the calculated bands' states within 1.2 eV of the band edges, with BoltzTraP2's limit on the Fermi function's argument (fd._FD_XMAX) set to 60. For the second set, our script finds the mean squared velocity at each energy in bins of 0.005 meV, on up to eight randomly shifted k-meshes.", "BoltzTraP2 interpolated the bands from 199 k-points that symmetry leaves distinct, and misses further points near the edges by about 1 meV. The crystal's lattice planes lie up to 26.0 Å apart, so each k-point near a band edge was put on a line of 16 across the zone, at right angles to those planes. As a check, the sums were repeated with lines of half as many, and with a Fourier series that is smoother from one line to the next, each time with other random shifts. That changes the given tables of Seebeck coefficients and conductivities by 4% or less, with a coefficient's size taken as at least 86 μV/K and at most 500. Any that it changes by over 5%, or doesn't give, is null, as is an axis's coefficient wherever its conductivity is. So is any mass or power factor that rests on one, or itself changes by over 10%, or whose best doping isn't settled.", "The remaining notes are on the crystal's structure and ground state.", "At its size, the gap in r²SCAN+rVV10 is typically 20 to 40% too narrow, by our tests, and can be under half the real one."]}, "run_times": {"this_property": ["r²SCAN single point, 2 runs (12 atoms): 10 s (49 k-points) and 23 s (288 k-points) on 4 vCPUs (AMD EPYC).", "r²SCAN single point with band energies (12 atoms, 200 k-points, bands at 79 k-points): 15 s on 16 vCPUs (AMD EPYC).", "r²SCAN single point with band energies (12 atoms, 200 k-points, bands at 25 k-points): 16 s on 4 vCPUs (AMD EPYC).", "r²SCAN+SOC single point with band energies, 4 runs (12 atoms, 162 k-points): from 30 s (bands at 13 k-points) to 7.3 min (bands at 139 k-points) on 16 vCPUs, summing to 9.1 min.", "BoltzTraP2, band interpolation and Boltzmann transport, 3 runs (12 atoms, 18 bands): from 31 s (115 irreducible k-points) to 92 s (199 irreducible k-points) on 4 vCPUs (Intel Xeon), summing to 3.3 min.", "Together these used 2.8 vCPU-hours."]}}